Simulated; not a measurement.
{"formula": "ScHf2AgN", "space_group": "P4/mmm", "property": "orbital make-up of the electronic states", "method": {"name": "r²SCAN, with Löwdin's projections of the states", "program": "our DFT code", "known_error": "In our tests on 61 crystals, our DFT code and VASP agreed within 0.05 eV on a centre and 1 point on a share nine times in ten, but another choice of orbitals often changes a share by 10 to 60% of itself, and typically moves a centre by 0.1 eV, or by 0.3 for an early metal's d and 0.7 for a metal's p."}, "notes": ["Our DFT code projects the states on free atoms' orbitals, made orthogonal by Löwdin's method, and our own script averages over energy, so counts and shares are approximate.", "A shell's centre is the mean energy of the middle 80% of its filled states, over all its element's atoms, and its marks are the means around their 10% and 90% points. Its count includes its share of the bonds, so a formally empty shell has one too.", "What a shell has below the lowest energy that is counted, as in the 2s bands of N, O and F, is left out, so its count can be short.", "Energies are from the Fermi level, and states are counted down to −12 eV. A shell may have gaps between its marks, so its centre is a mean and needn't be a level. Weight in a distant band can pull a mark far out, and the centre too.", "Densities of states are of both spins, and are converged to about 5%, except beside narrow peaks and in dips. Those at the Fermi level are averaged over about 0.1 eV, so beside a steep edge they take in its tail.", "The rest of the states lies in shells that aren't named, such as most elements' outer s, or in no orbital, as between the atoms. Most metals' empty p shells aren't projected on, so their neighbours' counts and shares take in part of that weight.", "The d shell of Sc is wide enough to take in part of the neighbours' states, so its weight in the filled states and at the Fermi level can be too high.", "These states are calculated without spin–orbit coupling, which would split Hf 5d."], "structure": {"cell": {"a": 4.402, "c": 4.397}, "sites": [["Sc", "1a", 0, 0, 0], ["Hf", "2e", 0, 0.5, 0.5], ["Ag", "1c", 0.5, 0.5, 0], ["N", "1b", 0, 0, 0.5]], "relaxed_in": "r²SCAN", "starting_structure": "a calculated one from the Alexandria database"}, "values": {"filled_shells": {"Sc 3d": {"electrons_per_atom": 1.8, "centre_eV": -2.01, "lower_mark_eV": -5.6, "upper_mark_eV": -0.4}, "Hf 5d": {"electrons_per_atom": 2.9, "centre_eV": -2.25, "lower_mark_eV": -5.7, "upper_mark_eV": -0.5}, "Ag 4d": {"electrons_per_atom": 9.6, "centre_eV": -5.04, "lower_mark_eV": -5.4, "upper_mark_eV": -4.5}, "N 2p": {"electrons_per_atom": 4.1, "centre_eV": -5.2, "lower_mark_eV": -6.7, "upper_mark_eV": -3.8}}, "states_at_the_fermi_level_per_eV_per_atom": 0.35, "mean_states_per_eV_per_atom_in_ranges_from_the_fermi_level": {"−1.5 to 0 eV": 0.69, "−0.3 to 0 eV": 0.35, "0 to 0.3 eV": 0.38, "0 to 1.5 eV": 0.63}, "shares_at_the_fermi_level_percent": {"Hf 5d": 62, "Sc 3d": 27, "Ag 4d": 6, "N 2p": 2, "the rest": 3}, "states_at_the_fermi_level_per_eV_per_atom_of_its_element": {"Sc 3d": 0.47, "Hf 5d": 0.54, "Ag 4d": 0.11, "N 2p": 0.037}}, "ground_state": {"method": "r²SCAN", "program": "our DFT code", "energy_above_hull_meV_per_atom": 98, "magnetic_order": "none"}, "notes_on_the_results": {"notes": ["Within 1.5 eV of the Fermi level the density of states, per eV and atom and averaged over about 0.1 eV, is highest (1.38) at +1.45 eV. Within 1.5 eV of the Fermi level it is lowest (0.34) at −0.10 eV."]}, "run_times": {"this_property": ["Our DFT code, r²SCAN single point with density of states (5 atoms, 8×8×8 k-mesh, 15×15×15 k-mesh for the density of states): 56 s on 4 vCPUs (Intel Xeon)."]}}